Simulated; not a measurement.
{"fragment": "ZrCp2Cl", "formula": "ZrC10H10Cl", "abbreviations": {"Cp": "cyclopentadienyl, C5H5"}, "face": "ZrSi₂(021)", "about": "Part of a network of reactions for the thermal atomic layer deposition of ZrSi2 on itself. The slab was cut from the crystal at rev-vdW-DF2's lattice (a = 3.698, b = 14.789, c = 3.674 Å), and is 8.9 Å thick, with its lowest 56% of atoms held and Si outermost. In rev-vdW-DF2 it had the lowest surface energy, by only 2.8%, of 36 endings of 9 low-index faces that aren't polar, each in its smallest cell, at chemical potentials midway between those of the film's equilibria with its two neighbouring solids. In rev-vdW-DF2's tests of this slab with Cl, CO and an adatom, a finer k-mesh than the energies' moved an energy of adsorption by up to 0.02 eV (1.3%), a wider cell (where the site was the same) by 0.03 eV (2.3%), and more held layers by 0.10 eV (7.1%), where the percentages are of those energies' mean size. By rev-vdW-DF2's static energies this ending would take up more Si even at the film's Si-poor limit, so a lone fragment here binds to a face that would probably be partly covered.", "method": "Plane-wave PAW DFT. rev-vdW-DF2 made the structures and vibrations, from starts that learned potentials proposed, and r²SCAN+rVV10, optB88-vdW and RPBE are single points on those structures. optB88-vdW is close kin to rev-vdW-DF2, so their agreement shows little, and RPBE has no dispersion, so it binds large fragments too weakly. A star marks what is adsorbed. Each fragment is alone in its cell on a clean face, where a film that grows is crowded and rough. Energies are electronic, with no zero-point energy unless they say so. The slab is Zr30Si60, with its lowest 50 atoms held, in a cell of 1.53 nm² by 27.5 Å, with a dipole correction. Its k-mesh is 2×2 shifted for structures and 2×2 shifted for energies, which are extrapolated from a Gaussian smearing of 0.2 eV. Each energy had a search for lower electronic states. rev-vdW-DF2's also tested for a magnet, and the other methods have spin only where it found one. Free molecules and solids were relaxed in rev-vdW-DF2 too, in cells and meshes of their own, and each method has one cutoff for them and the slab. Atoms count as bonded within 1.22 times the sum of their covalent radii plus 0.1 Å, and hollows of different stacking aren't told apart. Wavenumbers are with the slab held still, so by the reduced mass the stretch of a bond to one of its atoms is too low, by up to about half where that atom is much the lighter.", "search": "The learned potential PET-MAD relaxed 112 starts, which were made by docking it at random sites. It then tried 96 changes to the lowest. Another learned potential relaxed 144 more starts. DFT relaxed 5 of the proposed structures.", "known_errors": ["Against 9 binding energies of H, O and small molecules on Ru, Rh and Ir, derived from measurements, the mean absolute error was 0.33 eV (29% of the mean size) in rev-vdW-DF2, 0.49 (43%) in r²SCAN+rVV10, 0.33 (29%) in optB88-vdW and 0.29 (25%) in RPBE. In rev-vdW-DF2, all of them were too strong. RPBE's error is mostly that of NH₃ and two alkanes, which it binds too weakly or not at all. In rev-vdW-DF2, 7 differences between them of over 0.2 eV (0.61 on average) were 25% off, and 100% had the right sign. So rev-vdW-DF2 missed our pass mark (0.2 eV and 25%, with differences under 50% off and 85% right in sign). Trends between faces are barely tested. No measured case had a halogen, a precursor or a large ligand, or was on Mo or a compound.", "In all 26 whole reactions that were checked against tabulated enthalpies (of metal halides, carbonyls and RuO₄), all four methods put the way from the gaseous precursor to the film too far uphill, by a mean 1.6 to 1.9 eV a molecule (47% to 57% of the mean size). Their spread doesn't show this error, and how it's shared among the steps is unknown.", "A random 75 early fragments were searched again, about three times as hard and from another seed. In rev-vdW-DF2 that found a state over 0.1 eV lower (3% of a mean formation energy) in 6 of them, by at most 0.8 eV. The larger ones among them had had about 50 to 65 starts on PET-MAD, where later ones have 112."], "first_starts_that_became_something_else_on_PET-MAD": {"Zr(cyclo[CCHCHCHCH])CpCl* + H*": 2, "ZrH(cyclo[CCHCHCHCH])CpCl*": 1}, "formation_energy_eV": {"reaction": "Zr(solid) + 10 CH4(g) + HCl(g) → ZrCp2Cl* + 15.5 H2(g)", "rev-vdW-DF2": 6.75, "r²SCAN+rVV10": 7.86, "optB88-vdW": 6.51, "RPBE": 9.75, "range": "3.24 eV, 42% of their mean size (1.35 eV without RPBE)", "signs": "agree"}, "in_rev-vdW-DF2": {"bonded": "Zr to 1 Si; Cl to 1 Zr", "bonds_to_the_slab_Å": {"Zr1–Si(s)": [2.7], "Cl22–Zr(s)": [2.79]}, "own_bonds_Å": {"Zr1–C2": 2.51, "Zr1–C4": 2.56, "C2–C4": 1.42, "Zr1–C6": 2.57, "C4–C6": 1.41, "Zr1–C8": 2.52, "C6–C8": 1.42, "Zr1–C10": 2.51, "C2–C10": 1.42, "C8–C10": 1.42, "Zr1–C12": 2.48, "Zr1–C14": 2.5, "C12–C14": 1.43, "Zr1–C16": 2.54, "C14–C16": 1.41, "Zr1–C18": 2.57, "C16–C18": 1.42, "Zr1–C20": 2.54, "C12–C20": 1.42, "C18–C20": 1.41, "Zr1–Cl22": 2.5}, "bader_charge_e": 0.2, "bader_charges_e": {"Zr1": 1.83, "C2": -0.15, "C4": -0.12, "C6": -0.15, "C8": -0.16, "C10": -0.13, "C12": -0.16, "C14": -0.15, "C16": -0.15, "C18": -0.14, "C20": -0.13, "Cl22": -0.69}, "work_function_eV": {"clean": 4.93, "with_it": 3.88}, "d_band_centre_of_the_bonded_atoms_when_clean_eV": 1.31, "largest_move_of_a_slab_atom_Å": 0.18, "wavenumbers_cm-1": "37 45 51 60 74 93 96 123 138 165 180 249 255 264 276 305 325 330 588 593 595 599 781 786 791 794 803 810 825 830 831 835 886 888 893 900 983 1002 1005 1011 1033 1050 1056 1058 1123 1125 1231 1247 1357 1358 1361 1363 1415 1422 1426 1428 3052 3100 3117 3127 3130 3131 3140 3145 3151 3156", "poses_and_their_eV_above_it_on_the_structures_mesh": [["Zr to 1 Si; Cl to 1 Zr", 0.0], ["Zr to 1 Si; Cl to 1 Zr", 0.03], ["Zr to 1 Si", 0.06], ["Zr to 2 Si; H to 1 Zr; Cl to 1 Zr", 0.17]], "structure_Å": "Zr1 0.00 0.00 2.57; C2 -0.65 -1.92 4.05; H3 -1.55 -1.80 4.65; C4 -0.58 -2.49 2.75; H5 -1.41 -2.88 2.17; C6 0.77 -2.44 2.33; H7 1.18 -2.91 1.43; C8 1.54 -1.83 3.35; H9 2.62 -1.66 3.32; C10 0.67 -1.54 4.43; H11 0.95 -1.12 5.39; C12 -0.08 1.50 4.55; H13 -0.57 1.13 5.44; C14 1.30 1.36 4.22; H15 2.05 0.86 4.82; C16 1.53 1.99 2.98; H17 2.48 2.08 2.45; C18 0.29 2.56 2.55; H19 0.15 3.16 1.66; C20 -0.70 2.25 3.51; H21 -1.75 2.54 3.46; Cl22 -2.39 -0.04 1.81; Si(s) 0.96 0.28 0.06; Zr(s) -1.76 0.16 -0.89"}, "run_times": ["a search for a fragment's poses with the learned potential PET-MAD (112 atoms): 1,245 s on 16 vCPUs (Intel Xeon).", "relaxations with a learned potential, and not DFT (112 atoms): 35 s on one shared H100.", "rev-vdW-DF2 relaxation of a slab, 6 runs (90 to 112 atoms): 52 to 936 s each on 16 vCPUs (AMD EPYC, Intel Xeon).", "rev-vdW-DF2 single point on a slab, with a search for lower electronic states, 4 runs (90 to 112 atoms): 38 to 538 s each on 16 vCPUs (AMD EPYC, Intel Xeon).", "r²SCAN+rVV10 single point on a slab, with a search for lower electronic states, 2 runs (90 to 112 atoms): 129 to 132 s each on 16 vCPUs (AMD EPYC).", "optB88-vdW single point on a slab, with a search for lower electronic states, 2 runs (90 to 112 atoms): 42 to 87 s each on 16 vCPUs (AMD EPYC, Intel Xeon).", "RPBE single point on a slab, with a search for lower electronic states, 2 runs (90 to 112 atoms): 24 to 39 s each on 16 vCPUs (AMD EPYC).", "rev-vdW-DF2 force constants of an adsorbate by finite differences in the DFT code, 4 runs (112 atoms): 678 to 1,315 s each on 16 vCPUs (AMD EPYC, Intel Xeon)."]}